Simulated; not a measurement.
{"formula": "NaTlMnCl5", "space_group": "C2/c", "property": "relaxed structure and formation energy", "method": {"name": "r²SCAN+U+rVV10 (U = 1.7 eV on Mn)", "program": "our DFT code", "known_error": "On oxides and halides with a U in our tests, it missed measured formation enthalpies by 0.03 eV per atom and volumes by 2% on average. Its competing phases and elements may have used any of our builds. Put on one zero, their energies agreed within 0.13 meV per atom in nine of ten, but about one magnetic run in fifty ended in another state."}, "notes": ["A learned potential took the relaxation's first steps, and DFT finished it. No distortion of lower symmetry was looked for, except any that an order of spins or orbitals brings, so the crystal may be unstable against one.", "The values with spin–orbit coupling rest on a further run, with no atom moved and the spins started along c. All the others leave it out. In our tests on six compounds, our DFT code and VASP differed by 0.01 eV per atom on average in the coupling's effect on the formation energy.", "The hull is built from a list of measured and predicted phases of these elements, in the same method. Most of those were relaxed by a learned potential and then loosely by DFT, which in a few left the potential's cell as it was.", "The energies of the metals with a U, and of O₂, F₂ and Cl₂, each have a shift that is fitted to measured formation enthalpies.", "A label such as Cl1 counts that element's sites, in the structure's order.", "The formation energy is relative to bcc Na, hcp Tl, Mn's fitted energy and Cl₂'s fitted energy.", "Our list of phases has no other structure of this formula, so none was compared.", "In our tests on five chlorides and bromides, the gap in r²SCAN with a U was up to 1.5 eV too narrow.", "r²SCAN+U+rVV10 can choose the wrong magnetic order, or give one to a crystal that really has none."], "caution": "Some of these results are doubtful; see the notes after them.", "values": {"formation_energy_eV_per_atom": -1.348, "energy_above_hull_meV_per_atom": 158, "band_gap_eV": 0.56, "gap_is_direct": false, "least_direct_gap_eV": 0.65, "density_g_per_cm3": 3.48, "volume_Å3_per_atom": 27.41, "magnetic_order": "ferromagnetic", "kind_of_order_is_decided_in_this_method": false, "net_moment_μB_per_formula_unit": 4.0, "formation_energy_with_spin_orbit_eV_per_atom": -1.325, "band_gap_with_spin_orbit_eV": 0.56, "dimensions_of_bonding": 3, "is_polar": false, "nearest_neighbours_Å": {"Mn–Cl": 2.23, "Na–Cl": 2.63, "Tl–Cl": 2.93}, "neighbours": {"Na": "6 Cl (2 at 2.63, 2 at 2.81 and 2 at 2.94 Å) [NaCl₆ octahedron, uneven bonds, angles 76 to 104°]", "Tl": "7 Cl at 2.93 to 3.50 Å [2 more Cl at 3.90 Å]", "Mn": "4 Cl (2 at 2.23 and 2 at 2.26 Å) [MnCl₄, with angles of 97, 98 and 138°]", "Cl1": "2 Na at 2.63 Å (125° apart) and 1 Tl at 2.93 Å", "Cl2": "1 Mn at 2.26 Å, 1 Na at 2.94 Å and 2 Tl at 3.21 and 3.33 Å", "Cl3": "1 Mn at 2.23 Å, 1 Na at 2.81 Å and 1 Tl at 3.50 Å"}, "lowest_mixture_of_other_formulas": [{"formula": "Na6MnCl8", "space_group": "Fm-3m", "share_of_atoms": 0.312, "formation_energy_eV_per_atom": -2.003, "structure_is_from": "the Materials Project"}, {"formula": "TlMnCl3", "space_group": "Pnma", "share_of_atoms": 0.312, "formation_energy_eV_per_atom": -1.48, "structure_is_from": "the Materials Project"}, {"formula": "TlCl3", "space_group": "C2/m", "share_of_atoms": 0.25, "formation_energy_eV_per_atom": -0.855, "structure_is_from": "the Materials Project"}, {"formula": "MnCl2", "space_group": "R-3m", "share_of_atoms": 0.125, "formation_energy_eV_per_atom": -1.635, "structure_is_from": "the Materials Project"}], "energy_above_that_mixture_meV_per_atom": 158}, "structure": {"cell": {"a": 8.305, "b": 12.971, "c": 9.315, "beta": 119.04}, "sites": [["Na", "4a", 0, 0, 0], ["Tl", "4e", 0, 0.32, 0.25], ["Mn", "4e", 0, 0.669, 0.25], ["Cl", "4e", 0, 0.0945, 0.25], ["Cl", "8f", 0.0659, 0.2171, 0.6023], ["Cl", "8f", 0.151, 0.4434, 0.9525]], "relaxed_in": "r²SCAN+U+rVV10 (U = 1.7 eV on Mn)", "before_relaxation": {"source": "a calculated one from the Alexandria database", "space_group": "C2/c", "cell": {"a": 8.63, "b": 12.989, "c": 9.695, "beta": 114.84}, "sites": [["Na", "4a", 0, 0, 0], ["Tl", "4e", 0, 0.3072, 0.25], ["Mn", "4e", 0, 0.6668, 0.25], ["Cl", "4e", 0, 0.0852, 0.25], ["Cl", "8f", 0.069, 0.2209, 0.6087], ["Cl", "8f", 0.1415, 0.4435, 0.9327]]}}, "notes_on_the_results": {"notes": ["Through its 6 Cl, Na shares edges with 4 Tl, and corners with 2 Na (Na–Cl–Na 125°) and 4 Mn. Through its 7 Cl, Tl shares edges with 4 Na, 2 Tl and 1 Mn, and corners with 4 Mn. Through its 4 Cl, Mn shares an edge with 1 Tl, and corners with 4 Na and 4 Tl.", "The magnetic order is undecided, since the lowest states are too close to rank with confidence.", "The gap depends on the order: in r²SCAN+U+rVV10 and on the same k-points, another state, with opposed spins and no net moment, has a gap that is 0.07 eV wider.", "Occupations of the d shells' natural orbitals, out of 1 for each spin, with U = 1.7 eV on Mn: Mn, majority 1.00 × 2, 0.99 × 2, 0.64 and minority 0.23, 0.10 × 2, 0.08, 0.05.", "The electrons with a U may settle in several states, and this is the lowest that a search found in this cell.", "The band gap is indirect, from the zone-boundary point k = (0, 1, 0) to the zone-boundary point k = (0, 1, 0.5). Both edges of the gap belong to the majority spin. The least direct gap within one spin lies at a point near k = (0, 0.92, 0.41). Here k is in the reciprocal axes of the conventional cell."]}, "run_times": {"relaxation_and_ground_state": ["The learned potential PET-OMat, first guess at the structure, which DFT may not use (16 atoms): 11 s on 4 vCPUs (AMD EPYC).", "Our DFT code, r²SCAN+U+rVV10 single point, 23 runs (spin-polarised): from 8 s (16 atoms, 36 k-points, light settings) to 24 s (32 atoms, 24 k-points, light settings) on 16 vCPUs (Intel Xeon), summing to 6.1 min.", "Our DFT code, r²SCAN+U+rVV10 single point, 2 runs (16 atoms, 16 k-points, spin-polarised, light settings): 22 s each on 4 vCPUs (Intel Xeon).", "Our DFT code, r²SCAN+U+rVV10 search for the lowest filling of the orbitals, 2 runs (16 atoms, 9 k-points, spin-polarised, light settings): 48 to 70 s each on 4 vCPUs (Intel Xeon).", "Our DFT code, r²SCAN+U+rVV10 relaxation, 4 runs (16 atoms, spin-polarised): from 19 s (48 k-points, 2 steps) to 41 s (100 k-points, 2 steps) on 16 vCPUs (Intel Xeon), summing to 1.9 min.", "Our DFT code, r²SCAN+U+rVV10 single point with band energies, 4 runs (16 atoms, spin-polarised): from 20 s (36 k-points, bands at 18 k-points) to 37 s (100 k-points, bands at 120 k-points) on 16 vCPUs (Intel Xeon), summing to 1.9 min.", "Our DFT code, r²SCAN+U+rVV10+SOC single point with band energies (16 atoms, 36 k-points, bands at 18 k-points): 36 s on 16 vCPUs (Intel Xeon).", "Together these used 3.0 vCPU-hours."]}}